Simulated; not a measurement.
{"formula": "Hg2UF6", "space_group": "P-31m", "property": "electric field gradients and quadrupole couplings", "method": {"name": "r²SCAN+rVV10", "program": "dft", "known_error": "These runs use the DFT code's usual PAW data, as the ground state did."}, "notes": ["The gradients are for atoms at rest. Vzz is the tensor's principal value of largest size. A coupling is the size of eQVzz/h, for the isotope's tabulated quadrupole moment Q (Stone, IAEA, INDC(NDS)-0833, 2021).", "Spin–orbit coupling is left out, which can move the gradients at and beside Hg and U. In our tests it moved some heavy elements' by next to nothing, and Bi's in Bi₂Se₃ by over half.", "We haven't compared a gradient at Hg with measurement, so the known error doesn't cover it.", "The gradients are those of the magnetic state, whose order, uneven filling of the orbitals or slight distortion can give a site a gradient or an asymmetry that the structure's symmetry forbids. Where it makes a site's atoms differ, the largest is given. An NQR line leaves out the hyperfine field of that order, which would split it.", "The remaining notes are on the crystal's structure and ground state.", "A partly filled 5f shell has several states in r²SCAN, and a calculation can end in one that is up to 0.1 eV per atom above the lowest, with another gap and another ranking of the magnetic orders. In our tests against measurement, r²SCAN bound uranium's fluorides and chlorides too strongly, by 0.06 to 0.24 eV per atom, and most at its highest valences.", "The ground state's moments on uranium are the spins alone, without the orbital moments that spin–orbit coupling brings. The real moments on uranium, and their order, may be quite different, or they may vanish.", "r²SCAN+rVV10 can give a metal moments that are too large, or that the real one lacks, and can choose the wrong order."], "caution": "Some of these results are doubtful; see the notes after them.", "structure": {"cell": {"a": 4.944, "c": 7.28}, "sites": [["Hg", "2c", "1/3", "2/3", 0], ["U", "1b", 0, 0, 0.5], ["F", "6k", 0.334, 0, 0.3266]], "relaxed_in": "r²SCAN+rVV10", "starting_structure": "a calculated one from the Alexandria database"}, "values": {"sites": {"Hg": {"Vzz_1e21_V_per_m2": 2.04, "asymmetry": 0.0, "Vzz_axis": "along c", "isotope": "201Hg", "quadrupole_coupling_size_MHz": 19.1, "highest_NQR_line_MHz": 9.56}, "U": {"Vzz_1e21_V_per_m2": null}, "F": {"Vzz_1e21_V_per_m2": 4.28, "asymmetry": 0.24}}}, "ground_state": {"method": "r²SCAN+rVV10", "program": "dft", "energy_above_hull_meV_per_atom": 30, "magnetic_order": "ferromagnetic", "kind_of_order_is_decided_in_this_method": false}, "notes_on_the_results": {"notes": ["In 10²¹ V/m², Vzz comes out as −28.9 (asymmetry 0.00) at U. That isn't given as a value, since the f shell may be partly filled, and this calculation can't be relied on for which of its orbitals are filled.", "At Hg, a coarser mesh of k-points changes the gradient by 10%.", "At F, a coarser mesh of k-points may change the gradient by up to a quarter, or by 0.04 × 10²¹ V/m² where it is small.", "The remaining notes are on the crystal's structure and ground state.", "The magnetic order is undecided, since the lowest states are too close to rank with confidence.", "r²SCAN puts the filled 5f levels of uranium too high and the empty ones too low, which can close a gap, and then makes its magnetic order unreliable. Such salts are usually insulators, so the real crystal may well have a gap."]}, "run_times": {"this_property": ["r²SCAN+rVV10 single point with electric field gradients (9 atoms, 3,179 k-points, spin-polarised): 84 s on 16 vCPUs (Intel Xeon).", "r²SCAN+rVV10 single point with electric field gradients on a coarser k-mesh as a check (9 atoms, 1,296 k-points, spin-polarised): 83 s on 4 vCPUs (Intel Xeon).", "Together these used 28 vCPU-minutes."]}}